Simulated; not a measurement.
{"formula": "ThTa2O7", "space_group": "C2/m", "property": "Bader charges", "method": {"name": "r²SCAN, with Bader's analysis of the density", "program": "our DFT code", "known_error": "In our tests on over 100 crystals, our DFT code's and VASP's mean charges of an element differed by 0.01 e in the median, and by about 0.3 e at most, in perchlorates, where our DFT code's match a calculation with all the electrons."}, "notes": ["Sites are numbered by element in the order of the structure's list, and are given only where an element's atoms differ by 0.05 e or more.", "A Bader charge is not an oxidation state: in a salt it's usually smaller, and in an alloy it also counts how the atoms share the space.", "Our own script averages the atoms' charges, and gives any maximum of the density on a bond between two like atoms of a non-metal or metalloid to those atoms.", "The values leave out spin–orbit coupling.", "The remaining notes are on the crystal's structure and ground state.", "In a wide-gap oxide of Ti, V, Nb, Ta, Mo or W, the gap in r²SCAN is typically 0 to 15% below the measured edge of absorption, by our tests."], "values": {"mean_charges_e": {"Th": 2.85, "Ta": 3.04, "O": -1.28}, "charges_of_unlike_sites_e": {"O1": -1.28, "O2": -1.27, "O3": -1.27, "O4": -1.32, "O5": -1.25, "O6": -1.27, "O7": -1.27}, "mean_basin_volumes_Å3": {"Th": 16.9, "Ta": 9.0, "O": 12.9}}, "structure": {"cell": {"a": 15.49, "b": 3.887, "c": 8.354, "beta": 96.01}, "sites": [["Th", "4i", 0.1877, 0, 0.1671], ["Ta", "4i", 0.3918, 0, 0.5198], ["Ta", "4i", 0.4289, 0, 0.1334], ["O", "4i", 0.0855, 0, 0.8891], ["O", "4i", 0.1069, 0, 0.4347], ["O", "4i", 0.3032, 0, 0.6651], ["O", "4i", 0.3051, 0, 0.0027], ["O", "4i", 0.3326, 0, 0.3073], ["O", "4i", 0.4435, 0, 0.8916], ["O", "4i", 0.4875, 0, 0.3587]], "relaxed_in": "r²SCAN", "starting_structure": "a calculated one from the Materials Project"}, "ground_state": {"method": "r²SCAN", "program": "our DFT code", "energy_above_hull_meV_per_atom": 0, "magnetic_order": "none"}, "run_times": {"this_property": ["Our DFT code, r²SCAN single point with Bader charges (20 atoms, 160 k-points): 11 s on 16 vCPUs (AMD EPYC)."]}}